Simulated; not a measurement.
{"material": "V₃Si on 3C-SiC(110)", "family": "contacts to silicon carbide", "design": {"semiconductor": "3C-SiC", "face": "(110)", "contact": "V3Si"}, "name": "V₃Si on 3C-SiC(110)", "semiconductor": "3C-SiC", "semiconductor_face": "(110)", "contact": "V3Si", "contact_structure": "A15", "contact_space_group": "Pm-3n", "spin": "none, so any magnetic order is left out", "terminating_element": null, "segregated_element": null, "method": "Periodic cells of alternating semiconductor and contact, each with two interfaces and its own orientation of the contact, which takes the strain. The learned potential PET-MAD chose each cell's endings and arrangement. Our DFT code then relaxed all but the semiconductor's middle in r²SCAN (PAW, 480 eV). A barrier joins r²SCAN's Fermi level to the bulk's HSE06 band edges through the electrostatic potential in that middle, with spin–orbit coupling in the valence edge. It and the interface energy are means of the cell's two interfaces. The interface energy is against the bulk semiconductor and the strained contact, whose strain energy is the learned potential's, at the chemical potentials given, which are in the middle of any range that is left free, and against the pure element for any added atoms. That with no reservoir has each cell at the potentials that favour it least, of those that the two crystals allow. A relaxation has settled once its forces are under 0.12 eV/Å and the next step promises under 0.03 eV, or once they are under 0.35 eV/Å and two steps have gained under 0.03 eV.", "check_against_measurements": {"summary": "This method failed its comparison with measurements on such contacts. Against 8 published barriers of cleanly laid or reacted contacts on bare 6H-SiC, it was 0.39 eV off (root mean square), and 0.18 eV too high on average. Seven more, on oxygen-covered 3C-SiC, were 0.71 eV too low. Over all 15, the difference between two contacts was 0.51 eV off, which is worse than the 0.41 eV of predicting none, and had the right sign in only 12 of 23 pairs that differ by 0.2 eV or more. Most compounds, and interface energies, are unchecked. The calculated gaps are 0.11 to 0.14 eV under the measured ones in Hara's thesis (Kyoto University). So these values are this method's, and aren't known to be a real contact's.", "properties": {}}, "notes": ["with one cell, the barrier is that of the arrangement found, and another search could give a different one", "every interface is clean and at 0 K; the search lets the outer 3 to 4 Å of each crystal mix, which for a reactive metal can take up most or all of the contact, as that may be only 11 Å thick", "the search is short and can miss the lowest arrangement, and the barriers have no image lowering or band bending", "the k-mesh is shifted to leave out the zone's centre, so states at a band's very edge aren't sampled; a negative barrier means that the Fermi level lies in the band, and its size is rough", "VASP supplied the band edges' small steps from the k-mesh to the true extrema, and the spin–orbit shift"], "electron_barrier_eV": 0.61, "hole_barrier_eV": 1.61, "hse06_band_gap_eV": 2.22, "interface_energy_J_per_m2": 2.21, "interface_energy_with_no_reservoir_J_per_m2": 2.32, "values_are": "means over the cells", "cells_without_a_result": 0, "barrier_standard_error_eV": 0.27, "barrier_standard_error_is": "from the 0.27 eV by which such a contact's cells usually scatter", "chemical_potentials_against_the_elements_eV": {"Si": -0.36, "C": -0.36, "V": -0.56}, "cells": [{"contact_face": "(110)", "contact_strains_percent": [-6.9, -6.9], "area_angstrom2": 53.6, "formula": "C56Si72V42", "electron_barrier_eV": 0.61, "hole_barrier_eV": 1.61, "interface_energy_J_per_m2": 2.21, "rough_electron_barriers_at_the_semiconductors_upper_and_lower_faces_from_the_field_in_its_middle_eV": [0.43, 0.79], "k_mesh": [4, 4, 1], "largest_force_eV_per_angstrom": 0.119, "relaxation_settled": true, "thickest_mixed_layer_angstrom": 0.0, "contact_atoms": 58, "contact_atoms_over_3.6_angstrom_from_the_semiconductors": 40, "structure_from_the_learned_potential": {"lattice_angstrom": [[6.157, 4.354, 0.0], [-6.157, 4.354, 0.0], [-4.869, 0.78, 35.24]], "species": ["V", "V", "V", "V", "V", "V", "V", "V", "V", "V", "Si", "Si", "V", "V", "Si", "Si", "Si", "Si", "C", "C", "C", "C", "Si", "Si", "Si", "Si", "C", "C", "Si", "C", "Si", "C", "Si", "C", "Si", "C", "Si", "C", "Si", "C", "Si", "C", "Si", "C", "Si", "C", "Si", "C", "Si", "C", "Si", "C", "Si", "C", "Si", "C", "Si", "C", "Si", "C", "Si", "C", "Si", "C", "Si", "C", "Si", "C", "Si", "C", "Si", "C", "Si", "C", "Si", "C", "Si", "C", "Si", "C", "Si", "C", "Si", "C", "Si", "C", "Si", "C", "Si", "C", "Si", "C", "Si", "C", "Si", "C", "Si", "Si", "Si", "Si", "C", "C", "C", "C", "Si", "Si", "C", "C", "Si", "Si", "C", "C", "C", "C", "Si", "Si", "C", "C", "Si", "Si", "Si", "Si", "C", "C", "Si", "Si", "C", "C", "V", "V", "V", "V", "V", "V", "Si", "Si", "Si", "Si", "V", "V", "V", "V", "V", "V", "V", "V", "V", "V", "V", "V", "Si", "Si", "Si", "Si", "V", "V", "V", "V", "V", "V", "V", "V", "V", "V", "V", "V", "Si", "Si", "Si", "Si"], "cartesian_positions_angstrom": [[0.068, 1.289, -12.758], [0.068, 5.642, -12.758], [4.753, 3.478, -12.704], [-1.404, 3.478, -12.704], [2.356, 4.561, -12.206], [-3.801, 4.561, -12.206], [2.344, 6.756, -12.18], [2.344, 2.402, -12.18], [-1.57, 1.359, -11.049], [-1.57, 5.713, -11.049], [1.008, 5.529, -10.431], [1.007, 1.175, -10.431], [-0.081, 3.382, -10.412], [-0.081, 7.736, -10.412], [3.527, 3.631, -10.245], [-2.63, 3.631, -10.245], [-1.518, 2.15, -8.49], [-1.518, 6.504, -8.49], [3.082, 3.219, -8.436], [-3.075, 3.219, -8.436], [-0.01, 3.289, -8.408], [-0.01, 7.642, -8.408], [1.521, 6.586, -8.391], [1.521, 2.232, -8.391], [3.084, 4.353, -6.955], [-3.073, 4.353, -6.955], [4.621, 5.425, -6.936], [-1.536, 5.425, -6.936], [-0.003, 4.357, -6.925], [1.537, 5.429, -6.915], [-0.003, 0.004, -6.925], [-4.62, 5.429, -6.915], [1.541, 6.535, -5.381], [-0.0, 3.266, -5.381], [-1.54, 6.534, -5.394], [-3.078, 3.27, -5.398], [-1.54, 2.18, -5.394], [3.079, 3.27, -5.398], [1.541, 2.181, -5.381], [-0.0, 7.619, -5.381], [-3.079, 4.354, -3.848], [1.539, 5.442, -3.848], [0.0, 0.0, -3.848], [-1.539, 5.442, -3.848], [0.0, 4.354, -3.848], [-1.539, 1.088, -3.848], [3.079, 4.354, -3.848], [1.539, 1.088, -3.848], [-1.539, 6.531, -2.309], [-3.079, 3.265, -2.309], [1.539, 2.177, -2.309], [0.0, 7.619, -2.309], [1.539, 6.531, -2.309], [0.0, 3.265, -2.309], [-1.539, 2.177, -2.309], [3.079, 3.265, -2.309], [-6.157, 4.354, -0.77], [-1.539, 5.442, -0.77], [3.079, 4.354, -0.77], [1.539, 1.088, -0.77], [-3.079, 4.354, -0.77], [1.539, 5.442, -0.77], [0.0, 4.354, -0.77], [-1.539, 1.088, -0.77], [1.539, 2.177, 0.77], [0.0, 7.619, 0.77], [-1.539, 2.177, 0.77], [3.079, 3.265, 0.77], [-1.539, 6.531, 0.77], [-3.079, 3.265, 0.77], [1.539, 6.531, 0.77], [0.0, 3.265, 0.77], [3.079, 4.354, 2.309], [1.539, 1.088, 2.309], [0.0, 4.354, 2.309], [-1.539, 1.088, 2.309], [-6.157, 4.354, 2.309], [-1.539, 5.442, 2.309], [-3.079, 4.354, 2.309], [1.539, 5.442, 2.309], [-1.539, 2.177, 3.848], [3.079, 3.265, 3.848], [1.539, 6.531, 3.848], [0.0, 3.265, 3.848], [1.539, 2.177, 3.848], [0.0, 7.619, 3.848], [-1.539, 6.531, 3.848], [-3.079, 3.265, 3.848], [-0.001, 4.353, 5.388], [-1.539, 1.088, 5.394], [-3.078, 4.353, 5.386], [1.539, 5.44, 5.389], [3.08, 4.353, 5.386], [-4.618, 5.44, 5.389], [-0.0, -0.001, 5.388], [-1.539, 5.442, 5.394], [1.539, 2.175, 6.926], [1.538, 6.529, 6.925], [-1.539, 2.176, 6.936], [-1.539, 6.529, 6.936], [-3.078, 3.262, 6.928], [3.08, 3.262, 6.928], [-0.001, 3.263, 6.932], [-0.001, 7.616, 6.932], [-3.076, 4.354, 8.456], [3.081, 4.354, 8.456], [1.538, 1.08, 8.469], [1.538, 5.433, 8.468], [-0.004, 4.352, 8.465], [-0.004, -0.002, 8.465], [-1.539, 1.087, 8.491], [-1.539, 5.441, 8.491], [3.078, 3.256, 9.987], [-3.079, 3.256, 9.987], [1.55, 2.166, 10.004], [1.55, 6.52, 10.004], [-0.001, 7.596, 10.001], [-0.001, 3.243, 10.002], [-1.551, 2.157, 10.056], [-1.551, 6.512, 10.056], [-3.125, 4.294, 11.557], [3.032, 4.294, 11.557], [1.567, 1.127, 11.57], [1.568, 5.481, 11.57], [0.02, 4.301, 11.568], [0.02, 8.652, 11.568], [-1.54, 5.46, 11.628], [-1.539, 1.106, 11.628], [0.187, 2.15, 12.783], [0.193, 6.503, 12.789], [3.099, 6.43, 13.194], [-3.059, 6.43, 13.195], [-1.637, 4.269, 13.465], [4.52, 4.269, 13.466], [-3.968, 4.237, 14.365], [2.189, 4.238, 14.366], [-1.04, 2.096, 14.728], [-1.042, 6.45, 14.729], [1.417, 2.062, 15.228], [1.416, 6.416, 15.228], [-0.121, 4.266, 15.313], [6.036, 4.266, 15.314], [-2.513, 5.319, 16.249], [3.645, 5.319, 16.249], [-2.522, 3.2, 16.256], [3.634, 3.2, 16.257], [-0.149, 6.434, 17.041], [-0.149, 2.08, 17.04], [1.374, 4.251, 16.993], [-4.783, 4.251, 16.993], [-0.937, 4.257, 17.949], [5.22, 4.257, 17.949], [2.13, 2.076, 17.959], [2.13, 6.43, 17.958], [-1.701, 6.432, 18.878], [-1.7, 2.079, 18.878], [-3.261, 4.254, 18.885], [2.896, 4.254, 18.885], [0.583, 0.999, 19.699], [0.583, 5.353, 19.699], [0.581, 7.512, 19.706], [0.581, 3.159, 19.706], [2.892, 2.076, 20.536], [2.892, 6.429, 20.536], [-1.669, 4.257, 20.567], [4.488, 4.257, 20.567], [-4.051, 4.249, 21.363], [2.106, 4.249, 21.363], [-0.907, 2.085, 21.483], [-0.907, 6.438, 21.483]]}, "structure_relaxed_in_r2scan": {"lattice_angstrom": [[6.157, 4.354, 0.0], [-6.157, 4.354, 0.0], [-4.862, 0.778, 35.232]], "species": ["V", "V", "V", "V", "V", "V", "V", "V", "V", "V", "Si", "Si", "V", "V", "Si", "Si", "Si", "Si", "C", "C", "C", "C", "Si", "Si", "Si", "Si", "C", "C", "Si", "C", "Si", "C", "Si", "C", "Si", "C", "Si", "C", "Si", "C", "Si", "C", "Si", "C", "Si", "C", "Si", "C", "Si", "C", "Si", "C", "Si", "C", "Si", "C", "Si", "C", "Si", "C", "Si", "C", "Si", "C", "Si", "C", "Si", "C", "Si", "C", "Si", "C", "Si", "C", "Si", "C", "Si", "C", "Si", "C", "Si", "C", "Si", "C", "Si", "C", "Si", "C", "Si", "C", "Si", "C", "Si", "C", "Si", "C", "Si", "Si", "Si", "Si", "C", "C", "C", "C", "Si", "Si", "C", "C", "Si", "Si", "C", "C", "C", "C", "Si", "Si", "C", "C", "Si", "Si", "Si", "Si", "C", "C", "Si", "Si", "C", "C", "V", "V", "V", "V", "V", "V", "Si", "Si", "Si", "Si", "V", "V", "V", "V", "V", "V", "V", "V", "V", "V", "V", "V", "Si", "Si", "Si", "Si", "V", "V", "V", "V", "V", "V", "V", "V", "V", "V", "V", "V", "Si", "Si", "Si", "Si"], "cartesian_positions_angstrom": [[0.033, 1.296, -12.776], [0.033, 5.65, -12.776], [4.751, 3.486, -12.714], [-1.406, 3.486, -12.714], [2.379, 4.575, -12.173], [-3.778, 4.575, -12.173], [2.34, 6.762, -12.164], [2.34, 2.408, -12.164], [-1.592, 1.397, -11.051], [-1.592, 5.751, -11.051], [0.96, 5.524, -10.419], [0.96, 1.171, -10.419], [-0.086, 3.388, -10.382], [-0.086, 7.741, -10.382], [3.564, 3.663, -10.23], [-2.593, 3.663, -10.23], [-1.513, 2.16, -8.478], [-1.513, 6.514, -8.478], [3.083, 3.216, -8.445], [-3.074, 3.216, -8.445], [-0.006, 3.278, -8.375], [-0.006, 7.632, -8.375], [1.519, 6.579, -8.394], [1.519, 2.225, -8.395], [3.083, 4.347, -6.952], [-3.074, 4.347, -6.952], [4.62, 5.42, -6.936], [-1.537, 5.421, -6.936], [-0.003, 4.364, -6.914], [1.542, 5.43, -6.912], [-0.002, 0.01, -6.914], [-4.614, 5.43, -6.912], [1.541, 6.536, -5.383], [0.002, 3.264, -5.377], [-1.54, 6.535, -5.399], [-3.078, 3.268, -5.393], [-1.54, 2.181, -5.399], [3.079, 3.268, -5.394], [1.541, 2.182, -5.383], [0.001, 7.618, -5.377], [-3.079, 4.354, -3.848], [1.539, 5.442, -3.848], [0.0, 0.0, -3.848], [-1.539, 5.442, -3.848], [0.0, 4.354, -3.848], [-1.539, 1.088, -3.848], [3.079, 4.354, -3.848], [1.539, 1.088, -3.848], [-1.539, 6.531, -2.309], [-3.079, 3.265, -2.309], [1.539, 2.177, -2.309], [0.0, 7.619, -2.309], [1.539, 6.531, -2.309], [0.0, 3.265, -2.309], [-1.539, 2.177, -2.309], [3.079, 3.265, -2.309], [-6.157, 4.354, -0.77], [-1.539, 5.442, -0.77], [3.079, 4.354, -0.77], [1.539, 1.088, -0.77], [-3.079, 4.354, -0.77], [1.539, 5.442, -0.77], [0.0, 4.354, -0.77], [-1.539, 1.088, -0.77], [1.539, 2.177, 0.77], [0.0, 7.619, 0.77], [-1.539, 2.177, 0.77], [3.079, 3.265, 0.77], [-1.539, 6.531, 0.77], [-3.079, 3.265, 0.77], [1.539, 6.531, 0.77], [0.0, 3.265, 0.77], [3.079, 4.354, 2.309], [1.539, 1.088, 2.309], [0.0, 4.354, 2.309], [-1.539, 1.088, 2.309], [-6.157, 4.354, 2.309], [-1.539, 5.442, 2.309], [-3.079, 4.354, 2.309], [1.539, 5.442, 2.309], [-1.539, 2.177, 3.848], [3.079, 3.265, 3.848], [1.539, 6.531, 3.848], [0.0, 3.265, 3.848], [1.539, 2.177, 3.848], [0.0, 7.619, 3.848], [-1.539, 6.531, 3.848], [-3.079, 3.265, 3.848], [-0.004, 4.352, 5.387], [-1.54, 1.088, 5.395], [-3.08, 4.352, 5.386], [1.538, 5.439, 5.388], [3.079, 4.352, 5.386], [-4.62, 5.44, 5.388], [-0.003, -0.003, 5.388], [-1.542, 5.442, 5.395], [1.536, 2.173, 6.927], [1.536, 6.528, 6.926], [-1.543, 2.174, 6.939], [-1.543, 6.528, 6.938], [-3.081, 3.262, 6.925], [3.075, 3.262, 6.924], [-0.004, 3.263, 6.927], [-0.004, 7.616, 6.929], [-3.08, 4.35, 8.461], [3.075, 4.35, 8.461], [1.535, 1.08, 8.466], [1.534, 5.435, 8.465], [-0.007, 4.354, 8.462], [-0.007, 0.001, 8.462], [-1.546, 1.086, 8.492], [-1.544, 5.44, 8.491], [3.073, 3.249, 9.987], [-3.086, 3.25, 9.987], [1.542, 2.166, 10.005], [1.542, 6.519, 10.005], [-0.004, 7.603, 9.992], [-0.004, 3.249, 9.993], [-1.551, 2.159, 10.059], [-1.55, 6.512, 10.059], [-3.133, 4.269, 11.572], [3.024, 4.269, 11.572], [1.572, 1.125, 11.58], [1.572, 5.478, 11.58], [0.019, 4.286, 11.578], [0.019, 8.64, 11.577], [-1.55, 5.461, 11.637], [-1.55, 1.107, 11.637], [0.265, 2.113, 12.845], [0.265, 6.468, 12.846], [3.114, 6.416, 13.174], [-3.043, 6.416, 13.174], [-1.629, 4.279, 13.448], [4.529, 4.279, 13.448], [-3.96, 4.231, 14.404], [2.198, 4.231, 14.405], [-1.054, 2.114, 14.742], [-1.055, 6.467, 14.742], [1.385, 2.067, 15.175], [1.384, 6.421, 15.175], [-0.137, 4.287, 15.3], [6.02, 4.287, 15.3], [-2.517, 5.34, 16.268], [3.64, 5.341, 16.268], [-2.524, 3.202, 16.257], [3.633, 3.202, 16.257], [-0.146, 6.449, 17.07], [-0.146, 2.095, 17.07], [1.368, 4.263, 16.981], [-4.79, 4.263, 16.98], [-0.944, 4.27, 17.958], [5.213, 4.27, 17.958], [2.126, 2.087, 17.987], [2.126, 6.441, 17.987], [-1.709, 6.448, 18.849], [-1.709, 2.094, 18.849], [-3.268, 4.263, 18.854], [2.889, 4.263, 18.854], [0.582, 0.999, 19.709], [0.582, 5.353, 19.709], [0.58, 7.527, 19.697], [0.58, 3.174, 19.696], [2.894, 2.079, 20.561], [2.894, 6.433, 20.561], [-1.68, 4.27, 20.566], [4.477, 4.27, 20.566], [-4.037, 4.255, 21.35], [2.12, 4.255, 21.35], [-0.915, 2.097, 21.46], [-0.915, 6.451, 21.46]]}}], "notes_on_the_results": {"notes": ["the search could add or remove atoms at the chemical potentials given, as if from a reservoir, and the interface energy includes what that gained; had the two crystals been their only source, with pure elements left over, the same cells would give 2.32 J/m², or less if those elements reacted in turn"]}, "run_times": ["structure search with the learned potential PET-MAD (170 atoms): 974 s on 16 vCPUs (AMD EPYC).", "r²SCAN relaxation in our DFT code (170 atoms): 96 s on 16 vCPUs (AMD EPYC).", "r²SCAN single point in our DFT code (170 atoms): 789 s on 16 vCPUs (AMD EPYC)."]}